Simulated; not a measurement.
{"molecule": "Si2H5", "what": "The cross section and rate for the ionisation of disilanyl radical by electrons, with its polarisability, in the gas", "formula": "H5Si2", "ligands": {"SiH3": "silyl"}, "about": "Each species is calculated as one molecule in vacuum, in its lowest form found. Molecules are chosen to fill series, and some have never been made.", "series": ["The ions of Si2Hₙ, in the gas", "The ions of MH2(SiH3), in the gas", "The ions of Si(SiH3)X2, in the gas", "The ions of SiH2X, in the gas", "The ions of SiHₙ(SiH3), in the gas", "The ions of SiH₃₋ₙ(SiH3)ₙ, in the gas", "The ions of SiH2(SiH3)ₙ, in the gas"], "method": {"structure": "The lowest form found of the neutral, a doublet, from starts that the learned potential OrbMol-v2 proposed. It was relaxed in ωB97X-D3(BJ), in PySCF.", "cross_section": "The binary-encounter-Bethe (BEB) model of Kim and Rudd (Phys. Rev. A 50, 3954), a formula with no fitted constant, on the binding and kinetic energies of Hartree–Fock orbitals from PySCF 2.15.1. Those are in def2-TZVP. The level with the largest share (96%) of the orbital that ωB97X-D3(BJ)'s ion lacks is moved to ωB97M-V's vertical ionisation energy, as is any that lies above that, and the others keep Hartree–Fock's energies, which are often too deep. The rates depend strongly on those levels, so they're rougher than the peak. It's the total over all the ions that a collision gives, but leaves out excitation followed by autoionisation. Orbitals of like energies are listed together. Atoms beyond Ne have that basis uncontracted, and SBKJC core potentials, after Huo and Kim (Chem. Phys. Lett. 319, 576). Ionisation from those cores is left out.", "on_G₀W₀'s_levels": "The same sum, on ωB97X-D3(BJ)'s orbitals in that basis, with their binding energies from PySCF's G₀W₀ (density-fitted, by analytic continuation), and with no level moved. Each estimates a band of the photoelectron spectrum, without spin–orbit coupling, though beyond about 20 eV a real band often breaks up into satellites. Levels that DFT puts deeper than 40 eV only keep DFT's energies, and are marked so. A level's make-up is Löwdin's, in the free atoms' orbitals. Each spin has levels of its own, which only roughly stand for the ion's multiplets.", "dipole_and_polarisability": "ωB97M-V without its VV10 term, in PySCF, with all electrons in x2c-TZVPPall and diffuse functions. The polarisability is the electronic part alone, from the dipole in small static fields."}, "checks_against_measurements": ["On 13 measured peak cross sections of main-group molecules (etchants, CO2 and halides of Si, Ga, Ge and Sn), BEB on Hartree–Fock's levels is off by a mean of 1.54 Å² (20.6%), and it misses the limits that were set beforehand (20% in values, 50% in their differences, and 85% of those with the right sign). Its mean signed error is -9.8%, and its largest is 3.71 Å². Its differences between related molecules are 38% off, and 10 of the 11 that are clearly not zero have the right sign. On those 13, BEB on G₀W₀'s levels is off by 22.7%, and misses the limits too. On 7 more (alcohols, oxides of nitrogen and C2H2), which are too few to judge, the two are off by 12.5% and 20.6%, or 16.1% and 19.5% with a rough value for SiMe4.", "The rates, and the cross sections away from the peak, aren't checked.", "On 240 measured photoelectron bands up to 20 eV, of 50 small closed-shell molecules with no metal (matched in order), G₀W₀ is off by a mean of 0.24 eV (1.6%) and at most 1.0 eV, which passes the limit of 3% that was set beforehand. On 58 measured first bands of closed shells, many with heavy atoms, G₀W₀ is off by a mean of 0.15 eV (1.3%) and at most 0.5 eV, which passes the limit of 3% that was set beforehand. Radicals' aren't checked.", "On 16 measured polarisabilities (of hydrides, halides, three metallocenes and OsO4), ωB97M-V is off by a mean of 0.31 Å³ (3.6%), which passes the limit of 6% that was set beforehand, as do its trends. It had no case like this one, so this counts as unchecked."], "vertical_ionisation_energy_eV": {"ωB97M-V": 8.19, "PBE0-D3(BJ)": 8.41, "r²SCAN-D4": 8.51, "B2GP-PLYP-D3(BJ)": 8.26, "CCSD(T)": 8.31}, "Hartree–Fock_orbitals_[binding_eV,kinetic_eV,electrons]": [[8.9, 11.9, 1, "moved to the ionisation energy"], [11.3, 14.0, 1], [11.6, 14.0, 1], [12.9, 15.2, 2], [13.3, 14.2, 2], [13.7, 13.6, 2], [17.6, 10.4, 1], [18.4, 10.1, 1], [20.2, 7.8, 1], [20.7, 7.3, 1]], "BEB_cross_section_Å²": {"10 eV": 0.327, "12 eV": 0.738, "15 eV": 2.01, "20 eV": 4.29, "30 eV": 7.23, "50 eV": 8.85, "70 eV": 8.77, "100 eV": 8.04, "200 eV": 5.84, "500 eV": 3.19, "1000 eV": 1.88}, "its_peak": {"eV": 57, "Å²": 8.91}, "BEB_rate_coefficient_for_Maxwellian_electrons_m³_per_s": {"kT = 2 eV": {"value": 4.4e-16, "with_the_methods'_highest_and_lowest_ionisation_energies": [3.8e-16, 4.4e-16]}, "kT = 3 eV": {"value": 2.9e-15, "with_the_methods'_highest_and_lowest_ionisation_energies": [2.6e-15, 2.9e-15]}, "kT = 5 eV": {"value": 1.6e-14, "with_the_methods'_highest_and_lowest_ionisation_energies": [1.5e-14, 1.6e-14]}, "kT = 10 eV": {"value": 7.4e-14, "with_the_methods'_highest_and_lowest_ionisation_energies": [7.2e-14, 7.4e-14]}}, "on_G₀W₀'s_levels": {"G₀W₀_levels_[binding_eV,kinetic_eV,electrons,make-up]": [[8.5, 12.0, 1, "84% Si 3p"], [11.0, 14.0, 1, "67% Si 3p, 25% H 1s"], [11.3, 14.1, 1, "65% Si 3p, 27% H 1s"], [12.5, 15.4, 2, "63% H 1s, 34% Si 3p"], [12.8, 14.1, 2, "56% H 1s, 40% Si 3p"], [13.2, 13.5, 2, "53% H 1s, 43% Si 3p"], [16.5, 10.2, 1, "45% H 1s, 40% Si 3s"], [17.0, 10.1, 1, "44% H 1s, 42% Si 3s"], [18.6, 7.4, 2, "62% Si 3s, 32% H 1s"]], "BEB_cross_section_Å²": {"10 eV": 0.242, "12 eV": 0.683, "15 eV": 2.18, "20 eV": 4.7, "30 eV": 7.81, "50 eV": 9.43, "70 eV": 9.29, "100 eV": 8.48, "200 eV": 6.13, "500 eV": 3.34, "1000 eV": 1.96}, "its_peak": {"eV": 56, "Å²": 9.47}, "BEB_rate_coefficient_for_Maxwellian_electrons_m³_per_s": {"kT = 2 eV": 4.1e-16, "kT = 3 eV": 2.9e-15, "kT = 5 eV": 1.7e-14, "kT = 10 eV": 8e-14}, "agreement": "Its first level, at 8.52 eV, is 4% above ωB97M-V's vertical ionisation energy. Its peak is 6% above that on Hartree–Fock's levels, and its rate at kT = 3 eV is 2% above theirs."}, "in_ωB97M-V": {"dipole_moment_D": 0.06, "mean_polarisability_Å³": 9.74}, "atoms_in_ωB97X-D3(BJ)_Å": "Si 0.000 0.000 0.000; H -0.724 -1.145 0.610; H -0.271 1.235 0.780; Si 2.250 -0.398 -0.383; H 3.009 -0.632 0.875; H 2.388 -1.595 -1.249; H 2.835 0.776 -1.077", "run_times": ["ωB97X-D3(BJ) relaxations of a neutral species, with its vibrations, and its single points in four functionals and with spin–orbit coupling, and its ions at that structure, its Hartree–Fock orbitals and its dipole in small fields, in PySCF (7 atoms): 170 s on 4 vCPUs (AMD EPYC).", "ωB97X-D3(BJ) single points of a neutral and its cation, with the neutral's Hartree–Fock orbitals and G0W0 levels, in PySCF (7 atoms): 17 s on 4 vCPUs (AMD EPYC)."]}